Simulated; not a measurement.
{"what": "The passage of one K atom through monolayer 1H-WS₂ with a vacancy of one W and all its six S neighbours.", "series": ["Metals through monolayer 1H-WS₂ with a vacancy of one W and all its six S neighbours (the metal changes)", "K through openings in monolayer 1H-WS₂ (the opening changes)"], "method": "Plane-wave PAW DFT in our DFT code, with a smooth cutoff about 330 eV, Gaussian smearing of 0.01 eV, a dipole correction and a search for lower electronic states at each minimum and top. Structures, and every value that names no other method, are from r²SCAN+rVV10 on Γ alone, at its own lattice constant. The values of HSE06+rVV10, rev-vdW-DF2, RPBE are single points at those structures, and not their own minima or saddles. HSE06's rVV10 has our DFT code's own fitted damping. RPBE has no dispersion. Each value under energies includes the change that r²SCAN+rVV10 gave on a Γ-centred 3×3 k-mesh. The periodic cell is neutral, with one guest, and the sheet free-standing, with no substrate, metal film or field. Energies are static, with no zero-point or thermal terms, and with collinear spin and no spin–orbit coupling.", "search": "The learned potential PET-MAD-S 1.6 proposed the structures: it dropped the atom on up to ten spots of each face (or of one, where they're alike) and put it at 16 random places in the sheet, all within 3.8 Å of the defect's middle, and relaxed 3 ways through, of which 1 had its minima relaxed in DFT. The minima and tops given here were then relaxed in r²SCAN+rVV10, with every atom free and the cell fixed, the tops by a climbing elastic band. The atom was also dropped into the widest channel in r²SCAN+rVV10 itself. The path is the lowest over all those hops, which may be joined through copies by symmetry. Hops that looked far lower than the highest weren't climbed. No path was tried on which the atom stays behind in place of one of the sheet's, so a lower route may exist. The landings and the path were chosen on the coarser k-mesh. In choosing the deepest minimum, one more within 0.15 eV of the lowest was also compared on the finer one.", "lab_check": "The barriers are unchecked, as we found no measured one for a metal's passage through a known opening. Against related measurements, mostly on supported sheets or bulk crystals, r²SCAN+rVV10 missed two of our marks. Taking a top under the free atom's energy plus 0.3 eV as passable, it gave 4 of 5 reported outcomes (3 of them inferred with DFT's help), but not the only one that was blocked, Au at bilayer silica. For K on graphene it gave a binding 46% (0.46 eV) stronger, and a height just over 7% lower, than those on graphite, against marks of 25% and 7%. It met our marks on 6 bond lengths in graphene's holes (1.2% off on average; 4 are EXAFS fits of N-doped carbon powders) and on adatoms' sites and magnetism (5 of 6 right, but not Co's site).", "known_errors": "The search can miss a lower path or minimum. A second one, with other random starts and twice the effort, moved 5 of 58 random cases' barriers by over 0.1 eV: one down by 0.4 eV (53%), and four up by 8 to 14%. Another learned potential led DFT to a barrier over 0.1 eV lower in 2 of 27 (by 4 to 5%), and to such a deeper minimum in 1 of 28 (by 7% of its binding). Cells about twice as large moved 10 barriers by 0.05 eV on average (1.5% of their mean, but 45% of the smallest), and their binding energies by up to 7%, though the cases that depend most on the k-mesh weren't among them. In 4 cases VASP, on the same structures, differed by up to 0.02 eV in the barrier (at most 8%) and up to 0.13 eV in the binding energy (29% of that one).", "definitions": "A minimum counts if the guest has pulled none of the sheet's atoms from its place and lies within 4.6 Å of the defect's axis, or else only where no other was found. A landing is the lowest such one that an atom dropped from that side relaxed into, which can lie within the sheet, or at which the proposed paths stopped at over 2.1 Å from the middle on that side, if the way from there has the same top. A barrier is the path's top over that landing, so it leaves out the energy to get away again afterwards. The binding energy is the free atom's and the empty sheet's, less that of the deepest minimum that counts, which needn't lie on the path. A height is over the sheet's middle plane, as that lies about the atom. The solid metal is bcc K.", "empty_sheet": {"cell": "W26S48", "unstrained_lattice_constant_A": 3.17, "faces_are_alike": true, "widest_straight_channel_radius_to_the_nuclei_A": 3.11, "cell_moment_muB": {"r²SCAN+rVV10": 4.0, "HSE06+rVV10": 4.0, "rev-vdW-DF2": 2.0, "RPBE": 4.0}, "highest_filled_and_lowest_empty_level_from_the_upper_vacuum_eV": {"r²SCAN+rVV10": [-5.6, -5.21], "HSE06+rVV10": [-5.9, -5.0]}, "about": "This is the lowest form that was found from starts near the plain cut. One whose atoms have hopped to other sites could be lower.", "largest_move_as_the_opening_relaxed_A": 0.34}, "free_atom_moment_muB": {"r²SCAN+rVV10": 1.0, "HSE06+rVV10": 1.0, "rev-vdW-DF2": 1.0, "RPBE": 1.0}, "outcome": "In r²SCAN+rVV10 the opening holds the atom 2.0 eV more tightly than the perfect sheet does, so getting away costs more than passing.", "energies": {"barrier_from_above_eV": {"r²SCAN+rVV10": 1.41, "HSE06+rVV10": 1.34, "rev-vdW-DF2": 1.27, "RPBE": 1.53}, "binding_energy_eV": {"r²SCAN+rVV10": 3.53, "HSE06+rVV10": 3.38, "rev-vdW-DF2": 3.35, "RPBE": 2.96}, "top_over_the_free_atom_eV": {"r²SCAN+rVV10": -2.12, "HSE06+rVV10": -2.05, "rev-vdW-DF2": -2.08, "RPBE": -1.42}, "deepest_minimum_over_the_solid_metal_eV": {"r²SCAN+rVV10": -2.61}, "top_over_the_solid_metal_eV": {"r²SCAN+rVV10": -1.2}, "deepest_minimum_over_an_adatom_on_the_perfect_sheet_eV": {"r²SCAN+rVV10": -2.05, "HSE06+rVV10": -1.98, "rev-vdW-DF2": -2.17, "RPBE": -2.21}, "top_over_an_adatom_on_the_perfect_sheet_eV": {"r²SCAN+rVV10": -0.64, "HSE06+rVV10": -0.65, "rev-vdW-DF2": -0.91, "RPBE": -0.68}}, "agreement": {"barrier_from_above": "The 4 functionals span 0.26 eV (18% of r²SCAN+rVV10's value), and agree on the sign.", "binding_energy": "The 4 functionals span 0.57 eV (16% of r²SCAN+rVV10's value), and agree on the sign.", "top_over_the_free_atom": "The 4 functionals span 0.70 eV (33% of r²SCAN+rVV10's value), and agree on the sign."}, "rates": {"about": "log₁₀ of the passages a second of an atom at the upper landing, by Arrhenius's law with an assumed, and not calculated, attempt frequency of 10¹³ per second. It leaves out getting away on the far side, and the atom's leaving by easier ways.", "at_100_C": {"r²SCAN+rVV10": -6.0, "HSE06+rVV10": -5.1, "rev-vdW-DF2": -4.2, "RPBE": -7.7, "spread_in_decades": 3.5}, "at_400_C": {"r²SCAN+rVV10": 2.4, "HSE06+rVV10": 3.0, "rev-vdW-DF2": 3.5, "RPBE": 1.5, "spread_in_decades": 1.9}}, "landing_from_above": {"height_A": 2.46, "nearest_neighbours_A": {"S": [3.31, 3.39, 3.4], "W": [3.96, 3.96, 3.97, 3.98, 4.03, 4.03]}, "guest_hirshfeld_moment_muB": 0.01, "guest_bader_charge_e": 0.86, "largest_move_of_a_sheet_atom_A": 0.11, "cell_moment_muB": {"r²SCAN+rVV10": 1.0, "HSE06+rVV10": 1.0, "rev-vdW-DF2": 1.0, "RPBE": 1.0}, "highest_filled_and_lowest_empty_level_from_the_upper_vacuum_eV": {"r²SCAN+rVV10": [-5.2, -4.94], "HSE06+rVV10": [-5.51, -4.74]}}, "top_of_the_path": {"height_A": 0.0, "nearest_neighbours_A": {"W": [3.16, 3.16, 3.19, 3.19, 3.26, 3.26]}, "guest_hirshfeld_moment_muB": 0.02, "guest_bader_charge_e": 0.68, "largest_move_of_a_sheet_atom_A": 0.1, "cell_moment_muB": {"r²SCAN+rVV10": 1.0, "HSE06+rVV10": 1.0, "rev-vdW-DF2": 1.0, "RPBE": 1.0}, "highest_filled_and_lowest_empty_level_from_the_upper_vacuum_eV": {"r²SCAN+rVV10": [-5.66, -5.41], "HSE06+rVV10": [-5.96, -5.18]}, "energy_of_bending_the_sheet_alone_eV": 0.21}, "path": {"about": "From above to below, in r²SCAN+rVV10, without the finer mesh. Energies count from the landing from above, and the images' include the smearing's entropy.", "steps": [{"minimum_eV": 0.0, "height_A": 2.46, "nearest_neighbours_A": {"S": [3.31, 3.39, 3.4], "W": [3.96, 3.96, 3.97, 3.98, 4.03, 4.03]}}, {"hop": "climbed", "top_eV": 1.4, "images_height_A": [2.46, 1.9, 1.28, 0.59, 0.0, -0.56, -1.23, -1.86, -2.46], "images_eV": [0.0, 0.19, 0.77, 1.28, 1.4, 1.29, 0.81, 0.21, 0.0], "images_cell_moment_muB": [1.0, 1.0, 1.0, 1.0, 1.0, 1.0, 1.0, 1.0, 1.0]}, {"minimum_eV": 0.0, "height_A": -2.46, "nearest_neighbours_A": {"S": [3.31, 3.39, 3.4], "W": [3.96, 3.96, 3.97, 3.98, 4.03, 4.03]}}], "crosses_this_far_from_the_axis_A": 0.1}, "structures": {"about": "Cartesian positions in Å, from r²SCAN+rVV10, of the guest and of 24 of the sheet's atoms about its way.", "cell": [[14.265, 8.236, 0.0], [-14.265, 8.236, 0.0], [0.0, 0.0, 17.0]], "empty": ["W 3.11 -0.20 0.00", "S 4.69 -0.93 1.57", "S 4.69 -0.93 -1.57", "S -2.88 1.66 1.50", "S -2.88 1.66 -1.50", "W -1.35 2.82 0.00", "S -1.54 4.54 1.58", "S -1.54 4.54 -1.58", "W 1.37 2.82 0.00", "S 2.90 1.68 1.51", "S 2.90 1.68 -1.51", "S 1.55 4.55 1.58", "S 1.55 4.55 -1.58", "W -1.76 -2.60 0.00", "S -0.01 -3.35 1.51", "S -0.01 -3.35 -1.51", "W 1.73 -2.59 0.00", "S 3.15 -3.60 1.57", "S 3.15 -3.60 -1.57", "S -3.16 -3.61 1.58", "S -3.16 -3.61 -1.58", "S -4.70 -0.94 1.58", "S -4.70 -0.94 -1.58", "W -3.11 -0.24 0.00"], "landing_from_above": ["K -0.03 0.02 2.45", "W 3.13 -0.25 -0.03", "S 4.70 -0.95 1.56", "S 4.72 -0.95 -1.60", "S -2.79 1.61 1.52", "S -2.82 1.63 -1.51", "W -1.31 2.86 0.00", "S -1.52 4.56 1.58", "S -1.51 4.57 -1.59", "W 1.30 2.85 0.00", "S 2.81 1.62 1.51", "S 2.85 1.66 -1.52", "S 1.52 4.56 1.58", "S 1.51 4.56 -1.58", "W -1.81 -2.55 0.00", "S 0.01 -3.25 1.51", "S -0.01 -3.29 -1.52", "W 1.78 -2.59 -0.03", "S 3.18 -3.59 1.56", "S 3.18 -3.62 -1.60", "S -3.19 -3.59 1.58", "S -3.20 -3.59 -1.58", "S -4.71 -0.96 1.58", "S -4.71 -0.97 -1.59", "W -3.13 -0.30 0.00"], "top_of_the_path": ["K -0.05 0.03 0.00", "W 3.20 -0.25 0.00", "S 4.74 -0.96 1.60", "S 4.74 -0.96 -1.60", "S -2.81 1.62 1.51", "S -2.81 1.62 -1.51", "W -1.33 2.91 0.00", "S -1.52 4.60 1.59", "S -1.52 4.60 -1.60", "W 1.33 2.90 0.00", "S 2.84 1.65 1.51", "S 2.84 1.65 -1.51", "S 1.52 4.59 1.59", "S 1.52 4.59 -1.59", "W -1.85 -2.60 0.00", "S 0.00 -3.28 1.51", "S 0.00 -3.28 -1.51", "W 1.81 -2.65 0.00", "S 3.20 -3.63 1.60", "S 3.20 -3.63 -1.60", "S -3.22 -3.61 1.59", "S -3.22 -3.61 -1.59", "S -4.74 -0.98 1.59", "S -4.74 -0.98 -1.60", "W -3.19 -0.30 0.00"]}, "run_times": ["relaxation with r²SCAN+rVV10 in our DFT code (3 atoms): 5 s on 8 vCPUs (AMD EPYC).", "starting structures, relaxed by the learned potential PET-MAD-S 1.6 (74 atoms): 61 s on 4 vCPUs (AMD EPYC).", "r²SCAN+rVV10 relaxations in our DFT code, with searches for lower electronic states, 21 runs (74 to 75 atoms): 188 to 874 s each on 16 vCPUs (AMD EPYC, AMD EPYC 9755, Intel Xeon).", "a search for resting places and paths, by the learned potential PET-MAD-S 1.6 (75 atoms): 267 s on 8 vCPUs (Intel Xeon).", "r²SCAN+rVV10 climbing elastic band in our DFT code, with a search for lower electronic states at its top (75 atoms): 3,892 s on 16 vCPUs (Intel Xeon).", "single points in our DFT code, with searches for lower electronic states, by r²SCAN+rVV10, rev-vdW-DF2, RPBE, 5 runs (1 to 75 atoms): 65 to 1,592 s each on 16 vCPUs (AMD EPYC, AMD EPYC 9755, Intel Xeon).", "HSE06+rVV10 single point in our DFT code, started from r²SCAN+rVV10's, with searches for lower electronic states, 2 runs (75 atoms): 60 to 93 s each on one H100.", "single points in our DFT code, with searches for lower electronic states, by r²SCAN+rVV10 (74 atoms): 586 s on 16 vCPUs (Intel Xeon).", "HSE06+rVV10 single point in our DFT code, started from r²SCAN+rVV10's, with searches for lower electronic states, 2 runs (1 to 74 atoms): 12 to 67 s each on one H200.", "r²SCAN+rVV10 relaxation of the solid metal in our DFT code (1 atoms): 13 s on 8 vCPUs (AMD EPYC)."]}